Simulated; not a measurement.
{"formula": "CdS", "space_group": "F-43m", "property": "the elastic constants, and the bulk, shear and Young's moduli", "method": {"name": "small strains, starting from the crystal as relaxed in r²SCAN+D4", "program": "our DFT code", "run_in": "r²SCAN+D4", "as_run": ["Our DFT code strained the relaxed crystal, in r²SCAN+D4."], "in_general": "The cell is strained slightly along each independent direction, its atoms are relaxed, and the elastic constants are read from the stresses, in the ground state's own method and magnetic order. The moduli are Hill's means for a dense polycrystal at 0 K. They say how a perfect crystal gives at first, and nothing of when it yields or breaks. Our DFT code, VASP or ABINIT gives the forces and stresses, and our own scripts fit the constants to them. Outside our DFT code they also relax the atoms, and they correct VASP's stress for its cutoff."}, "notes": ["Our DFT code strained the relaxed crystal, in r²SCAN+D4."], "structure": {"cell": {"a": 5.856}, "sites": [["Cd", "4a", 0, 0, 0], ["S", "4c", 0.25, 0.25, 0.25]], "relaxed_in": "r²SCAN+D4", "starting_structure": "a measured one from the Crystallography Open Database"}, "values": {"bulk_modulus_in_GPa": 62, "shear_modulus_in_GPa": 17, "Young's_modulus_in_GPa": 46}, "notes_on_the_results": {"notes": ["Elastic constants in GPa (atoms relaxed under strains of about 1%): C₁₁ = 74.1, C₁₂ = 56.4, C₄₄ = 25.4.", "A polycrystal, by Hill's mean: bulk modulus 62.3 GPa, shear modulus 16.7 GPa, Young's modulus 45.9 GPa, Poisson's ratio 0.38.", "A scan of these strained cells with the program dftd4 found no sharp step in D4."]}, "run_times": {"this_calculation": ["Our DFT code, r²SCAN+D4 relaxation in a fixed cell for the elastic constants, 3 runs (2 atoms, 7×7×7 k-mesh): from 2 s (1 step) to 23 s (3 steps) on 4 vCPUs, summing to 48 s.", "dftd4, D4 dispersion coefficients under strain (2 atoms): 1 s on 4 vCPUs (Intel Xeon).", "Together these used 3.3 vCPU-minutes."]}}